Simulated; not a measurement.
{"material": "amorphous Al₅₅Hf₂₄Si₂₁ oxynitride with 28% N", "nominal_atomic_percent": {"Al": 21.88, "Hf": 9.55, "N": 16.86, "O": 43.35, "Si": 8.36}, "how_its_cells_were_made": "The learned potential PET-MAD-S 1.6 cooled 6 melts of about 100 atoms (starting temperature 4000 to 4500 K) at 88 to 99 K/ps, with its pressure corrected to DFT's, to 45% of their starting temperature, and then to 300 K in a few ps. VASP, in r²SCAN+rVV10 without spin, then relaxed each glass's atoms and volume at 0 K. Springs kept the hot anions from pairing. So fast a quench leaves more disorder than a real glass has, and the composition may really crystallise or unmix.", "cell": "Number 3 of 6. One cell's values scatter about the glass's.", "atoms_in_the_cell": {"Al": 21, "Hf": 9, "N": 17, "O": 42, "Si": 9}, "structure": {"method": "A learned potential's quench, last relaxed in r²SCAN+rVV10 by our DFT code.", "cubic_cell_side_angstrom": 10.45, "positions_angstrom": {"Al": [[2.22, 10.04, 4.17], [4.06, 2.69, 6.55], [9.57, 0.67, 6.78], [1.21, 6.5, 5.9], [3.1, 1.7, 9.34], [5.4, 5.72, 2.0], [8.08, 1.45, 8.84], [1.37, 2.51, 5.21], [4.86, 4.68, 8.75], [0.01, 1.92, 0.23], [2.26, 6.58, 9.17], [8.3, 5.17, 2.25], [3.8, 4.87, 5.58], [6.69, 9.52, 10.01], [9.14, 5.97, 7.19], [5.51, 0.71, 7.54], [1.95, 8.97, 7.2], [3.09, 7.23, 1.7], [10.23, 5.03, 10.28], [9.68, 8.99, 9.08], [7.27, 2.63, 5.72]], "Hf": [[0.84, 3.74, 7.75], [7.34, 8.25, 6.84], [4.26, 7.76, 4.71], [7.85, 1.63, 2.08], [4.39, 0.17, 1.66], [6.71, 8.12, 2.43], [7.47, 6.53, 9.7], [2.5, 4.02, 0.61], [6.84, 10.37, 4.62]], "N": [[0.48, 3.55, 1.06], [6.12, 8.52, 4.29], [8.43, 9.06, 0.09], [7.72, 6.45, 6.06], [10.03, 5.55, 2.86], [1.73, 4.84, 9.32], [3.18, 0.26, 10.44], [6.22, 8.2, 8.8], [8.91, 7.54, 8.2], [2.8, 7.82, 0.05], [4.2, 3.23, 9.94], [7.04, 6.1, 3.15], [2.37, 3.56, 6.36], [7.84, 10.0, 2.63], [8.64, 9.75, 5.69], [3.66, 2.45, 2.0], [6.09, 1.5, 1.16]], "O": [[8.73, 2.17, 10.28], [4.99, 7.62, 6.62], [5.72, 2.0, 6.34], [7.26, 4.15, 5.06], [5.65, 9.28, 0.99], [0.09, 7.63, 5.22], [0.14, 5.22, 6.41], [3.5, 9.01, 8.28], [4.24, 3.33, 4.66], [9.54, 4.76, 8.59], [6.51, 0.61, 9.0], [5.92, 4.11, 1.61], [6.26, 6.77, 0.81], [6.11, 9.95, 6.5], [1.32, 2.13, 9.37], [9.99, 0.55, 1.35], [5.01, 0.9, 3.71], [3.83, 1.34, 7.76], [0.53, 9.83, 6.59], [9.78, 8.22, 2.22], [8.19, 1.97, 7.12], [5.18, 5.81, 4.87], [0.49, 10.01, 4.04], [3.29, 9.46, 2.92], [9.27, 0.17, 8.47], [6.52, 5.06, 8.96], [4.65, 4.28, 7.08], [4.59, 7.24, 2.67], [2.59, 1.36, 4.45], [4.06, 6.34, 8.72], [7.61, 1.75, 4.18], [8.58, 5.41, 0.52], [2.81, 9.07, 5.57], [1.7, 7.22, 7.52], [2.76, 6.22, 5.17], [3.56, 5.46, 1.41], [1.1, 9.33, 9.04], [0.47, 6.53, 0.5], [0.71, 3.13, 3.77], [0.23, 2.03, 6.46], [1.73, 7.23, 2.74], [8.75, 3.43, 2.51]], "Si": [[9.13, 9.57, 1.57], [10.36, 3.91, 2.65], [0.29, 6.88, 2.11], [2.59, 9.28, 9.81], [5.1, 2.86, 1.01], [4.71, 7.78, 8.19], [6.85, 5.68, 4.83], [3.92, 2.11, 3.66], [10.19, 9.19, 5.22]]}}, "density": {"method": "The volume that VASP's r²SCAN+rVV10 gave after the learned potential's quench.", "known_error": "It was 4% from the measured density (root mean square) in 45 oxide glasses and dense films.", "g_per_cm3": 4.85}, "thermal_conductivity": {"method": "Calculated by the harmonic theory of Allen and Feldman, in r²SCAN+rVV10 without spin, by our plane-wave PAW DFT code. That relaxed the cell's atoms again at its volume, to 0.003 eV/Å, and found its force constants by perturbation theory, at 500 eV and Γ. They were interpolated to 4×4×4 wavevectors, with the long-ranged forces of the Born charges. A mode's diffusivity sums its couplings to the others by the heat flux, and we gave that sum's delta function a Gaussian's standard deviation of 1.5 meV, which is four spacings of the lower half of the modes. The modes have Bose–Einstein statistics, and the structure is frozen at every temperature. Anharmonicity, the long free paths of sound waves, any electrons' heat and a film's interfaces are left out.", "known_error": "It usually reads low, and it failed its check on films. For about 55 bulk oxide glasses at room temperature, it gave a median 0.8 of the measured value, and 0.65 to 1.1 for eight in ten. About a quarter of those were measured as diffusivities, which we multiplied by our own heat capacities. For 19 oxide and nitride films the median was 0.8 too, but that range was 0.5 to 1.6, and it predicted the changes between one laboratory's films no better than assuming none. In–Zn and In–Ga–Zn oxides read 0.45 to 0.75, and no oxide of Hf or Zr could be checked. Other temperatures are nearly unchecked, and the cold values can be much lower still, as Si₃N₄'s was at 100 K.", "at_300_k_w_per_m_k": 0.935, "along_x_y_and_z_at_300_k_w_per_m_k": [0.955, 0.97, 0.88], "by_temperature_w_per_m_k": {"100 K": 0.379, "150 K": 0.576, "200 K": 0.73, "250 K": 0.847, "300 K": 0.935, "400 K": 1.05, "500 K": 1.12, "600 K": 1.16}}, "dielectric_response": {"method": "Perturbation theory in r²SCAN+rVV10 by our DFT code, on a shifted 2×2×2 mesh, with the ions' part from the harmonic modes at Γ. One soft mode can dominate that part in a cell.", "known_error": "These weren't themselves checked against measurements. In 356 oxide cells both constants were a median 2% above those of a method in VASP, whose static constant erred by about 25% against measured oxides. That one was 1.6 to 1.8 times too high for five of nine films with much La or Zr, and only 0.4 to 0.6 of the four highest measured constants, those of Nb₂O₅, SrTa₂O₆, LaLuO₃ and a bismuth borate.", "electronic_dielectric_constant": 3.63, "static_dielectric_constant": 11.4, "mean_born_charges_e": {"Al": 2.85, "Hf": 4.4, "N": -2.46, "O": -2.06, "Si": 3.23}}, "run_times": ["r²SCAN+rVV10 relaxation, perturbation theory with a field and Allen–Feldman sums in our DFT code (98 atoms): 421 s on 16 vCPUs (AMD EPYC)."]}